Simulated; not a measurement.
{"formula": "MgZr3N", "space_group": "Pmmm", "property": "relaxed structure and formation energy", "method": {"name": "r²SCAN", "program": "dft", "known_error": "On compounds other than oxides and halides in our tests, it missed measured formation enthalpies by 0.06 eV per atom and volumes by 1.6% on average. Its competing phases and elements may have used any of our builds. Put on one zero, their energies agreed within 0.13 meV per atom in nine of ten, but about one magnetic run in fifty ended in another state."}, "notes": ["A learned potential took the relaxation's first steps, and DFT finished it. No distortion of lower symmetry was looked for, except any that an order of spins or orbitals brings, so the crystal may be unstable against one.", "The hull is built from a list of measured and predicted phases of these elements, in the same method. Most of those were relaxed by a learned potential and then loosely by DFT, which in a few left the potential's cell as it was.", "In our tests the cohesive energies of 22 transition metals missed by 0.4 eV per atom on average, and a compound carries its elements' errors in proportion.", "The states at the Fermi level are averaged over about 0.1 eV.", "A label such as Zr1 counts that element's sites, in the structure's order.", "The formation energy is relative to hcp Mg, ω-Zr (lower in r²SCAN than its usual form) and N₂ molecules."], "structure": {"cell": {"a": 3.329, "b": 4.424, "c": 6.493}, "sites": [["Mg", "1a", 0, 0, 0], ["Zr", "1c", 0, 0, 0.5], ["Zr", "2t", 0.5, 0.5, 0.2665], ["N", "1g", 0, 0.5, 0.5]], "relaxed_in": "r²SCAN", "before_relaxation": {"source": "a calculated one from the Alexandria database", "space_group": "Pmmm", "cell": {"a": 3.337, "b": 4.452, "c": 6.5}, "sites": [["Mg", "1a", 0, 0, 0], ["Zr", "1c", 0, 0, 0.5], ["Zr", "2t", 0.5, 0.5, 0.265], ["N", "1g", 0, 0.5, 0.5]]}}, "values": {"formation_energy_eV_per_atom": -0.788, "energy_above_hull_meV_per_atom": 50, "cohesive_energy_eV_per_atom": 5.5, "band_gap_eV": 0.0, "states_at_fermi_level_per_eV_per_atom": 0.48, "unenhanced_sommerfeld_coefficient_mJ_per_K2_per_mol_of_atoms": 1.13, "density_g_per_cm3": 5.42, "volume_Å3_per_atom": 19.13, "magnetic_order": "none", "dimensions_of_bonding": 3, "is_polar": false, "nearest_neighbours_Å": {"Zr–N": 2.21, "Mg–Zr": 3.25}, "neighbours": {"Mg": "10 Zr (2 at 3.25 and 8 at 3.26 Å) and 2 Mg at 3.33 Å [cuboctahedron]", "Zr1": "2 N at 2.21 Å (180° apart), 10 Zr (8 at 3.16 and 2 at 3.33 Å) and 2 Mg at 3.25 Å", "Zr2": "2 N at 2.25 Å (95° apart), 8 Zr at 3.03 to 3.46 Å and 4 Mg at 3.26 Å", "N": "6 Zr (2 at 2.21 and 4 at 2.25 Å) [NZr₆ octahedron, angles 85 to 95°]"}, "lowest_mixture_of_other_formulas": [{"formula": "Zr2N", "space_group": "P4_2/mnm", "share_of_atoms": 0.6, "formation_energy_eV_per_atom": -1.38, "structure_is_from": "the Materials Project"}, {"formula": "MgZr", "space_group": "P4/nmm", "share_of_atoms": 0.4, "formation_energy_eV_per_atom": -0.023, "structure_is_from": "OQMD"}], "energy_above_that_mixture_meV_per_atom": 50}, "notes_on_the_results": {"notes": ["Another structure of this formula, one built by analogy with a form of Zr₃ZnN, in space group Cmcm, lies 16 meV per atom below the crystal. That structure has a formation energy of −0.804 eV per atom and 18.7 Å³ per atom, and is listed with 10 atoms in its primitive cell. On its own mesh of k-points, that structure's gap is zero in r²SCAN.", "No lower state came from starting with parallel spins. The first, coarse run had moments, which died in the relaxation."]}, "run_times": {"relaxation_and_ground_state": ["The learned potential PET-MAD, first guess at the structure, which DFT may not use (5 atoms): 8 s on 4 vCPUs (AMD EPYC).", "r²SCAN single point, 5 runs (5 atoms): from 7 s (320 k-points, light settings) to 12 s (880 k-points) on 4 vCPUs (AMD EPYC), summing to 47 s.", "r²SCAN relaxation, 2 runs (5 atoms, 384 k-points, spin-polarised, 7 steps): 9 to 13 s each on 16 vCPUs (AMD EPYC).", "r²SCAN single point with band energies (5 atoms, 480 k-points, bands at 390 k-points): 15 s on 4 vCPUs (AMD EPYC).", "Together these used 11 vCPU-minutes."]}}